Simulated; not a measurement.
{"subject": "Segregation of P in place of Si to the Σ11 (113)[1-10] symmetric tilt boundary of CoSi2 (fluorite)", "series": ["Guests in place of Si at the Σ11 (113)[1-10] symmetric tilt boundary of CoSi2 (fluorite), in which the guest changes", "P in place of Si at the grain boundaries of CoSi2 (fluorite), in which the boundary changes"], "method": "Plane-wave PAW r²SCAN, at a cutoff of 510 eV, with no spin–orbit coupling, zero-point energy or entropy. The periodic cell has 180 sites and one guest for every 0.94 nm² of the boundary, 8.4 Å from its images. Its size is fixed, and its second boundary, whose atoms are held, is 12.1 Å away. The learned potential PET-MAD proposed forms at the boundary from 94 starts. r²SCAN relaxed 11 of those forms, mostly the likeliest to be lowest. The perfect crystal, in a cell of 96 sites, was searched likewise. Throughout, the perfect crystal included, the guest replaces one Si atom. It may prefer another sort of site, which isn't compared here. A guest beside a vacancy wasn't tried, and a large one may lie lower there. Relaxations ran to 0.015 eV/Å, looser than the program's default, on 4 k-points with a Gaussian smearing of 0.25 eV. Each energy is a single point on 25 k-points, at a smearing of 0.15 eV, with a search for lower electronic states, extrapolated to no smearing. In those the program solves a few k-points and interpolates to the rest, which isn't its default, and the search's trials take a coarser mesh. The other cells' meshes are about as dense. The other methods are such single points on r²SCAN's lowest structures, scaled to their own volume of CoSi2: PBEsol (390 eV, lengths × 0.9993) and RPBE (390 eV, lengths × 1.0144). Neighbours are an element's atoms up to 1.25 times as far as its nearest. A Bader charge is left out where the program warned that the basins are ill-defined. A segregation energy is a form's energy less that of the guest's lowest form in the perfect crystal, so a negative one means that the boundary binds it. Whether the guest would dissolve or precipitate isn't tested.", "known_errors": "In our tests on 6 cases in conducting compounds, twice the area moved the lowest segregation energy by 0.03 eV on average (3% of the mean size, and at most 0.05 eV), and the change in the work of separation by 0.02 eV on average (2% of the mean size, and at most 0.03 eV). Harder searches on other potentials found a form over 0.05 eV lower, in the bulk or at the boundary, in 1 of 20 random cases, and on the faces in 1 of 20. The wider cells were of NiAl, RuAl and TiN, the searches were in those, ZrN and TaN, and neither had a silicide or an antisite. ", "lab_check": "Too few measurements could be compared to pass or fail our segregation energies in conducting compounds. Against the only one, a loosely measured free energy in NiAl, r²SCAN bound the guest too strongly, by 438% of the measured size.", "clean_boundary": {"method": "r²SCAN", "crystal": "fluorite", "sigma": 11, "disorientation_deg": 50.48, "energy_J_m2": 1.024, "excess_volume_A": 0.06, "work_of_separation_J_m2": 3.26, "roomiest_hole_radius_A": 2.29, "roomiest_hole_radius_in_the_bulk_A": 2.3, "repeat_in_coincidence_cells": 2, "found_by": "A search of 2,272 trials on interatomic potentials, ranked by the learned PET-MAD, varied the grains' slide, the boundary's number of atoms and its repeat, at the crystal's composition. r²SCAN relaxed the lowest candidates, and this is the lowest of those that ended soundly, or the simplest that ties with it."}, "in_the_perfect_crystal": [{"form": "in place of Si", "r²SCAN": {"site_without_the_guest": {"neighbours": "4 Co at a mean 2.30 Å and 6 Si at a mean 2.66 Å", "Voronoi_volume_A3": 13.5}, "guest_to_neighbours_A": {"Co": [2.23, 2.23, 2.24, 2.24], "Si": [2.69, 2.69, 2.69, 2.7, 2.7, 2.7]}, "guest_Voronoi_volume_A3": 13.3, "largest_move_of_the_host_A": 0.07, "guest_Bader_charge_e": -0.36}}], "at_the_boundary": [{"form": "in place of Si, 1.1 Å from the plane", "such_places_per_nm2": 2.13, "r²SCAN": {"site_without_the_guest": {"neighbours": "3 Co at a mean 2.28 Å and 4 Si at a mean 2.46 Å", "Voronoi_volume_A3": 13.2}, "guest_to_neighbours_A": {"Co": [2.16, 2.17, 2.35], "Si": [2.18, 2.51, 2.55, 2.58]}, "guest_Voronoi_volume_A3": 13.1, "largest_move_of_the_host_A": 0.08, "guest_Bader_charge_e": -0.92, "segregation_energy_eV": -0.26}}, {"form": "in place of Si, 1.1 Å from the plane", "such_places_per_nm2": 2.13, "r²SCAN": {"site_without_the_guest": {"neighbours": "3 Co at a mean 2.26 Å and 6 Si at a mean 2.54 Å", "Voronoi_volume_A3": 12.7}, "guest_to_neighbours_A": {"Co": [2.16, 2.16, 2.35], "Si": [2.19, 2.47, 2.54, 2.58]}, "guest_Voronoi_volume_A3": 12.6, "largest_move_of_the_host_A": 0.09, "guest_Bader_charge_e": -0.95, "segregation_energy_eV": -0.25}}, {"form": "in place of Si, 1.1 Å from the plane", "such_places_per_nm2": 2.13, "r²SCAN": {"site_without_the_guest": {"neighbours": "3 Co at a mean 2.32 Å and 6 Si at a mean 2.57 Å", "Voronoi_volume_A3": 13.5}, "guest_to_neighbours_A": {"Co": [2.16, 2.17, 2.47], "Si": [2.18, 2.5, 2.57, 2.63]}, "guest_Voronoi_volume_A3": 13.4, "largest_move_of_the_host_A": 0.09, "guest_Bader_charge_e": -0.91, "segregation_energy_eV": -0.08}}, {"form": "in place of Si, 1.1 Å from the plane (the tightest site)", "such_places_per_nm2": 2.13, "r²SCAN": {"site_without_the_guest": {"neighbours": "4 Co at a mean 2.34 Å and 6 Si at a mean 2.54 Å", "Voronoi_volume_A3": 12.1}, "guest_to_neighbours_A": {"Co": [2.16, 2.18, 2.41, 2.6], "Si": [2.19, 2.42, 2.51, 2.71]}, "guest_Voronoi_volume_A3": 12.1, "largest_move_of_the_host_A": 0.09, "guest_Bader_charge_e": -0.99, "segregation_energy_eV": 0.03}}, {"form": "in place of Si, 3.3 Å from the plane", "such_places_per_nm2": 2.13, "r²SCAN": {"site_without_the_guest": {"neighbours": "4 Co at a mean 2.30 Å and 6 Si at a mean 2.63 Å", "Voronoi_volume_A3": 13.3}, "guest_to_neighbours_A": {"Co": [2.21, 2.23, 2.26, 2.27], "Si": [2.53, 2.57, 2.67, 2.69, 2.78, 2.82]}, "guest_Voronoi_volume_A3": 13.1, "largest_move_of_the_host_A": 0.07, "segregation_energy_eV": 0.11}}, {"form": "in place of Si, 3.3 Å from the plane", "such_places_per_nm2": 2.13, "r²SCAN": {"site_without_the_guest": {"neighbours": "4 Co at a mean 2.31 Å and 6 Si at a mean 2.64 Å", "Voronoi_volume_A3": 13.3}, "guest_to_neighbours_A": {"Co": [2.22, 2.23, 2.27, 2.28], "Si": [2.51, 2.58, 2.69, 2.69, 2.76, 2.81]}, "guest_Voronoi_volume_A3": 13.2, "largest_move_of_the_host_A": 0.08, "segregation_energy_eV": 0.14}}, {"form": "in place of Si, on the plane (the roomiest site)", "such_places_per_nm2": 2.13, "r²SCAN": {"site_without_the_guest": {"neighbours": "4 Co at a mean 2.33 Å and 6 Si at a mean 2.74 Å", "Voronoi_volume_A3": 14.8}, "guest_to_neighbours_A": {"Co": [2.23, 2.25, 2.27, 2.29], "Si": [2.58, 2.77, 2.78, 2.82, 2.9, 2.95]}, "guest_Voronoi_volume_A3": 14.7, "largest_move_of_the_host_A": 0.1, "segregation_energy_eV": 0.15}}], "lowest_form": {"segregation_energy_eV": {"r²SCAN": -0.26, "PBEsol": -0.25, "RPBE": -0.26}, "agreement": "The methods agree on the sign. In r²SCAN, PBEsol and RPBE the boundary binds the guest. They span 0.01 eV, or 4% of the largest."}, "cohesion": {"method": "The cell is parted at the weakest cut that was found for the clean boundary (others may be as weak) by 13 Å of vacuum, with a dipole correction, and relaxed. The change in the work of separation is the guest's energy on the faces less that in its lowest form at the boundary (Rice and Wang's measure), so a positive one strengthens it and a negative one embrittles it. This is ideal brittle parting, with no plasticity, and it matters only as far as the guest gathers there. r²SCAN relaxed 4 of the potential's forms on the faces.", "lab_check": "Too few measurements could be compared to pass or fail our changes to cohesion in conducting compounds. r²SCAN had the right sign for 0 of 2 guests that mechanical tests find to strengthen NiAl's boundaries, or for 2 of 2 with the guest left where the cut finds it. No other compound was checked.", "doubts": ["Some of these results are doubtful; see the notes after them."], "with_the_guest_in_its_lowest_form_on_or_just_under_either_face": {"form": "in place of Si, in the outermost plane of a face that ends in Co and Si", "r²SCAN": {"site_without_the_guest": {"neighbours": "2 Co at a mean 2.34 Å and 3 Si at a mean 2.51 Å"}, "guest_to_neighbours_A": {"Co": [2.28, 2.31], "Si": [2.41, 2.42, 2.6]}, "largest_move_of_the_host_A": 0.13, "guest_Bader_charge_e": -0.72, "change_in_work_function_eV": -0.04, "segregation_energy_eV": -0.91}, "change_in_work_of_separation_eV_per_guest": {"r²SCAN": -0.66, "PBEsol": -0.58, "RPBE": -0.63}, "at_this_coverage": {"r²SCAN": {"J_m2": -0.11, "percent_of_the_clean_work": -3.5}}, "agreement": "The methods agree on the sign. In r²SCAN, PBEsol and RPBE it lowers the work of separation of the boundary. They span 0.08 eV, or 12% of the largest."}, "with_the_guest_left_where_that_cut_finds_it": {"form": "in place of Si, 0.7 Å beneath the outermost plane of a face that ends in Co and Si, though open to the vacuum", "r²SCAN": {"site_without_the_guest": {"neighbours": "3 Co at a mean 2.33 Å and 4 Si at a mean 2.59 Å"}, "guest_to_neighbours_A": {"Co": [2.25, 2.27, 2.29], "Si": [2.41, 2.62, 2.64, 2.86]}, "largest_move_of_the_host_A": 0.14, "guest_Bader_charge_e": -0.58, "change_in_work_function_eV": -0.01, "segregation_energy_eV": -0.6}, "change_in_work_of_separation_eV_per_guest": {"r²SCAN": -0.35, "PBEsol": -0.31, "RPBE": -0.34}, "at_this_coverage": {"r²SCAN": {"J_m2": -0.06, "percent_of_the_clean_work": -1.8}}, "agreement": "The methods agree on the sign. In r²SCAN, PBEsol and RPBE it lowers the work of this parting, which isn't the easiest. They span 0.04 eV, or 11% of the largest."}, "notes_on_the_results": {"doubts": ["In r²SCAN, on the faces, the cell without the guest is magnetic, which may be an artefact.", "So its faces are metastable, and the value of a guest that disturbs them is unsure by up to about 0.6 eV."]}}, "structure": {"about": "The lowest form at the boundary, relaxed in r²SCAN, in Å, from the guest outwards. The boundary is normal to z.", "cell": [[9.397, 6.233, 0.0], [-5.638, 6.233, 0.0], [0.0, 0.0, 24.167]], "atoms": "P 0.00 0.00 0.00; Co -1.86 0.62 0.91; Co 1.82 0.71 0.94; Si -0.02 0.24 -2.17; Co 0.05 -2.07 -1.12; Si 1.85 -1.64 0.41; Si -0.03 1.28 2.21; Si -1.91 -1.72 0.28; Si 2.05 1.81 -1.05; Si -2.10 1.77 -1.05; Si -0.02 -3.25 1.21; Si 1.86 -0.44 2.95; Si 1.83 -1.41 -2.68; Si -1.89 -1.55 -2.55; Si -1.90 -0.44 2.96; Si -1.89 2.95 1.20; Si 3.71 -0.02 0.05; Si 1.85 3.00 1.20; Co 1.87 0.87 -3.14; Co -1.91 0.81 -3.12; Si -3.78 -0.03 0.05; Co -1.91 -2.68 2.36; Co 1.87 -2.69 2.39; Co -0.02 0.13 4.16; Si -0.02 -2.12 3.63; Co -0.03 3.55 2.37; Si 3.74 0.08 -2.22; Co 3.66 -2.11 -1.11; Si -3.79 0.07 -2.21; Si 3.72 1.27 2.20; Si -3.74 1.26 2.19; Co -3.84 -2.12 -1.12; Si -0.02 4.56 0.29; Si 0.11 -4.47 -1.04; Si -0.03 1.43 -4.42; Si -0.10 -3.09 -3.49; Co 1.94 4.19 -1.16; Co 1.85 -3.68 -2.40; Si -1.82 3.13 -3.46; Si 1.78 3.15 -3.49; Si -0.03 2.44 4.47; Co 3.74 2.55 -2.41; Si -3.79 -3.28 1.21; Si -0.01 4.68 -2.56; Si 1.86 -0.27 -5.20; Si -1.91 -0.27 -5.20; Co 3.73 0.13 4.17; Co 1.85 -2.53 -4.66; Co -1.90 -2.51 -4.65; Co -3.77 0.13 4.17; Si 3.74 -2.13 3.66; Co 3.73 3.54 2.39; Si -3.78 -2.13 3.65; Si 1.86 0.71 5.35; Co 5.60 0.65 0.95; Si -1.90 0.70 5.36; Si -1.91 -4.96 2.19; Co -5.64 0.71 0.97; Si 1.85 4.12 3.64; Si 5.48 1.74 -1.05; Si -5.67 -1.62 0.40; Si -3.70 -3.11 -3.47; Co -0.03 3.72 -4.66; Si 3.73 1.39 -4.49; Si -3.77 1.39 -4.49; Si -1.91 -3.79 4.46; Si -0.02 -1.96 -5.91; Si -0.02 -0.97 6.16; Si 3.74 2.43 4.47; Si -3.77 2.43 4.47; Si 5.61 -0.44 2.97; Si -5.66 -0.44 2.97; Co -0.03 0.29 -6.40; Si -5.69 -1.41 -2.69; Si -1.89 -6.18 0.02; Co 5.59 0.81 -3.16; Co -0.02 -3.21 5.64; Co -5.63 0.86 -3.17; Si -1.90 -5.98 -2.21; Co 1.86 3.02 5.64; Co -1.90 3.00 5.68; Si -1.91 -4.81 -4.43; Co 3.73 3.70 -4.66; Si -0.03 2.59 -6.72; Si 3.72 -1.97 -5.92; Si 3.73 -0.97 6.17; Si -3.79 -1.97 -5.92; Si -3.79 -0.97 6.17; Co 3.73 0.27 -6.44; Co -3.78 0.28 -6.43; Si 1.86 4.27 -5.91; Co -3.78 -3.23 5.68; Si 1.85 -2.66 6.87; Si -1.90 -2.66 6.87; Co -1.90 -6.10 4.17; Si 5.61 -0.28 -5.21; Co 1.85 -0.41 7.42; Co -1.90 -0.42 7.42; Si -5.66 -0.28 -5.22; Si -0.02 3.58 6.87; Si 5.61 0.70 5.35; Si -5.66 0.71 5.34; Si -1.91 -3.64 -6.72; Si 1.85 0.86 -7.61; Si 1.86 -3.65 -6.73; Si -1.90 0.85 -7.62; Si 1.85 1.91 7.59; Si -1.90 1.87 7.66; Si 3.73 2.58 -6.74; Si 1.86 5.26 6.17; Si -0.03 -0.81 -8.42; Co -0.03 -3.07 -7.90; Si 3.73 3.58 6.87; Si -0.10 0.17 8.61; Co 1.85 3.16 -7.90; Co -1.90 3.16 -7.91; Si -0.03 -4.32 7.59; Co -1.91 -5.94 -6.40; Co 0.00 2.48 8.93; Si 3.74 -0.82 -8.44; Si -3.78 -0.82 -8.44; Co -3.78 -3.08 -7.91; Co 5.62 -0.42 7.42; Co -5.66 -0.41 7.42; Si -3.71 0.15 8.60; Si 3.81 0.15 8.60; Si 5.62 0.85 -7.62; Si -5.66 0.86 -7.61; Si 1.85 -2.51 -9.12; Si -1.90 -2.51 -9.11; Si 5.62 1.87 7.66; Si 1.88 -1.52 9.41; Si -1.91 -1.38 9.53; Si -0.02 3.73 -9.11; Co 1.85 -0.26 -9.68; Co -1.88 -3.75 8.93; Co 1.85 0.75 9.69; Co -1.90 -0.26 -9.71; Co 3.71 2.43 8.91; Co -3.81 2.43 8.91; Si 1.85 5.42 -8.42; Si 1.84 2.02 -9.88; Si -1.89 2.02 -9.89; Si -0.02 -3.02 9.87; Si -1.91 3.05 9.87; Si 3.73 3.72 -9.12; Si 1.85 3.22 9.87; Si -0.04 4.85 9.53; Si -1.98 -6.06 8.61; Si -0.04 -4.21 -9.87; Si -0.02 0.33 -10.88; Co 0.04 -0.82 10.97; Si -3.79 -3.18 9.87; Si -5.64 -1.52 9.41; Si 0.10 1.55 11.04; Co -5.66 -0.26 -9.68; Co 5.62 -0.26 -9.71; Co -5.66 0.75 9.69; Co -0.02 2.64 -11.14; Si 3.74 0.29 -10.88; Si -3.78 0.29 -10.88; Si 5.62 2.02 -9.89; Co 3.66 -0.88 10.93; Co -3.85 -0.88 10.93; Si 3.61 1.52 11.04; Si -3.91 1.52 11.04; Co 1.85 -3.66 -11.11; Co -1.90 -3.60 -11.13; Si 1.87 -1.32 -11.68; Co 3.73 2.57 -11.11; Si -1.91 -1.27 -11.79; Si -1.77 -4.68 11.04; Si -0.01 -2.92 -12.03; Co 1.92 5.41 10.97; Si -1.90 -5.91 -10.88; Si 1.87 3.31 -12.03; Si -1.92 3.24 -12.06; Si -3.80 -2.99 -12.06; Si -5.65 -1.32 -11.68; Si 5.60 -1.27 -11.79"}, "run_times": ["relaxations with the learned potential PET-MAD, which propose the guest's sites, 3 runs (96 to 180 atoms): 77 to 727 s each on 16 vCPUs (AMD EPYC, Intel Xeon).", "r²SCAN relaxation, 15 runs (96 to 180 atoms): 68 to 537 s each on 8 vCPUs (AMD EPYC).", "r²SCAN single point, with a search for lower electronic states, in the DFT code, 2 runs (96 atoms): 477 to 519 s each on 8 vCPUs (AMD EPYC).", "PBEsol stresses of the perfect crystal, for its lattice, in the DFT code (3 atoms): 6 s on 16 vCPUs (AMD EPYC).", "PBEsol single point, with a search for lower electronic states, in the DFT code, 2 runs (96 atoms): 176 to 190 s each on 8 vCPUs (AMD EPYC).", "RPBE stresses of the perfect crystal, for its lattice, in the DFT code (3 atoms): 6 s on 16 vCPUs (AMD EPYC).", "RPBE single point, with a search for lower electronic states, in the DFT code, 2 runs (96 atoms): 163 to 179 s each on 8 vCPUs (AMD EPYC).", "r²SCAN single point, with a search for lower electronic states, in the DFT code, 13 runs (180 atoms): 57 to 111 s each on one H200.", "r²SCAN single point, with a search for lower electronic states, in the DFT code (180 atoms): 72 s on one H100.", "PBEsol single point, with a search for lower electronic states, in the DFT code, 5 runs (180 atoms): 21 to 34 s each on one H200.", "RPBE single point, with a search for lower electronic states, in the DFT code, 2 runs (180 atoms): 23 to 34 s each on one H200.", "r²SCAN relaxation, 3 runs (180 atoms): 25 to 29 s each on one H100.", "r²SCAN relaxation, 6 runs (180 atoms): 16 to 29 s each on one H200.", "RPBE single point, with a search for lower electronic states, in the DFT code, 3 runs (180 atoms): 39 to 44 s each on one H100."]}